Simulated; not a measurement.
{"formula": "RbNaMnBr4", "space_group": "P2_1/m", "property": "relaxed structure and formation energy", "method": {"name": "r²SCAN+U+rVV10 (U = 1.7 eV on Mn)", "program": "dft", "known_error": "On oxides and halides with a U in our tests, it missed measured formation enthalpies by 0.03 eV per atom and volumes by 2% on average. Its competing phases and elements may have used any of our builds. Put on one zero, their energies agreed within 0.13 meV per atom in nine of ten, but about one magnetic run in fifty ended in another state."}, "notes": ["A learned potential took the relaxation's first steps, and DFT finished it. No distortion of lower symmetry was looked for, except any that an order of spins or orbitals brings, so the crystal may be unstable against one.", "The hull is built from a list of measured and predicted phases of these elements, in the same method. Most of those were relaxed by a learned potential and then loosely by DFT, which in a few left the potential's cell as it was.", "The energies of the metals with a U, and of O₂, F₂ and Cl₂, each have a shift that is fitted to measured formation enthalpies.", "A label such as Br1 counts that element's sites, in the structure's order.", "The formation energy is relative to bcc Rb, bcc Na, Mn's fitted energy and solid Br₂.", "Our list of phases has no other structure of this formula, so none was compared.", "In our tests on five chlorides and bromides, the gap in r²SCAN with a U was up to 1.5 eV too narrow.", "r²SCAN+U+rVV10 can choose the wrong magnetic order, or give one to a crystal that really has none."], "values": {"formation_energy_eV_per_atom": -1.586, "energy_above_hull_meV_per_atom": 60, "band_gap_eV": 4.02, "gap_is_direct": true, "least_direct_gap_eV": 4.02, "density_g_per_cm3": 3.56, "volume_Å3_per_atom": 32.16, "magnetic_order": "antiferromagnetic", "kind_of_order_is_decided_in_this_method": true, "net_moment_μB_per_formula_unit": 0.0, "dimensions_of_bonding": 3, "is_polar": false, "nearest_neighbours_Å": {"Mn–Br": 2.47, "Na–Br": 2.91, "Rb–Br": 3.3}, "neighbours": {"Rb": "8 Br at 3.30 to 3.89 Å [1 more Br at 4.34 Å]", "Na": "6 Br at 2.91 to 3.24 Å [NaBr₆ trigonal prism]", "Mn": "4 Br (1 at 2.47, 1 at 2.49 and 2 at 2.52 Å) [MnBr₄ tetrahedron, angles 97 to 114°]", "Br1": "1 Mn at 2.47 Å, 1 Na at 2.91 Å and 1 Rb at 3.30 Å", "Br2": "1 Mn at 2.49 Å, 1 Na at 3.24 Å and 3 Rb (1 at 3.40 and 2 at 3.89 Å)", "Br3": "1 Mn at 2.52 Å, 2 Na at 3.02 and 3.13 Å and 2 Rb at 3.51 and 3.55 Å"}, "shortest_distances_of_other_pairs_Å": {"Na–Mn": 3.63, "Rb–Mn": 3.99}, "lowest_mixture_of_other_formulas": [{"formula": "RbMnBr3", "space_group": "Pnma", "share_of_atoms": 0.714, "formation_energy_eV_per_atom": -1.585, "structure_is_by_analogy": true}, {"formula": "NaBr", "space_group": "Fm-3m", "share_of_atoms": 0.286, "formation_energy_eV_per_atom": -1.8, "structure_is_from": "the Materials Project"}], "energy_above_that_mixture_meV_per_atom": 60}, "structure": {"cell": {"a": 7.05, "b": 7.369, "c": 9.074, "beta": 107.24}, "sites": [["Rb", "2e", 0.2315, 0.25, 0.053], ["Na", "2e", 0.2201, 0.25, 0.5556], ["Mn", "2e", 0.7692, 0.25, 0.6714], ["Br", "2e", 0.5343, 0.25, 0.408], ["Br", "2e", 0.5888, 0.25, 0.8698], ["Br", "4f", -0.0157, 0.4937, 0.28]], "relaxed_in": "r²SCAN+U+rVV10 (U = 1.7 eV on Mn)", "before_relaxation": {"source": "a calculated one, made by putting other elements into a structure from the Materials Project or the Crystallography Open Database and relaxing it with the learned potential PET-OMat", "space_group": "P2_1/m", "cell": {"a": 7.305, "b": 7.66, "c": 9.341, "beta": 107.53}, "sites": [["Rb", "2e", 0.2455, 0.25, 0.0562], ["Na", "2e", 0.2161, 0.25, 0.5514], ["Mn", "2e", 0.7649, 0.25, 0.6715], ["Br", "2e", 0.5371, 0.25, 0.4163], ["Br", "2e", 0.5754, 0.25, 0.8531], ["Br", "4f", 0.0007, 0.5013, 0.2808]]}}, "notes_on_the_results": {"notes": ["Through its 6 Br, Na shares edges with 2 Na and 2 Mn, and corners with 2 Mn. Through its 4 Br, Mn shares edges with 2 Na, and corners with 2 Na. That count leaves out Rb.", "Occupations of the d shells' natural orbitals, out of 1 for each spin, with U = 1.7 eV on Mn: Mn, majority 1.00 × 3, 0.99 × 2 and minority 0.09, 0.08, 0.07, 0.04 × 2.", "The band gap is direct, at Γ."]}, "run_times": {"relaxation_and_ground_state": ["The learned potential PET-OMat, first guess at the structure, which DFT may not use (14 atoms): 8 s on 4 vCPUs (Intel Xeon).", "r²SCAN+U+rVV10 single point, 6 runs (14 atoms, spin-polarised): from 11 s (18 k-points, light settings) to 31 s (24 k-points) on 4 vCPUs (Intel Xeon), summing to 99 s.", "r²SCAN+U+rVV10 single point, 10 runs (spin-polarised): from 7 s (28 atoms, 8 k-points, light settings) to 23 s (14 atoms, 90 k-points) on 16 vCPUs (Intel Xeon), summing to 2.2 min.", "r²SCAN+U+rVV10 relaxation (14 atoms, 24 k-points, spin-polarised, 6 steps): 23 s on 16 vCPUs (Intel Xeon).", "r²SCAN+U+rVV10 single point with band energies, 2 runs (14 atoms, 90 k-points, spin-polarised): 16 s (bands at 5 k-points) and 33 s (bands at 73 k-points) on 16 vCPUs (Intel Xeon).", "Together these used 61 vCPU-minutes."]}}